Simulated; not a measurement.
{"formula": "Cu2GaAlS4", "space_group": "I-4", "property": "Bader charges", "method": {"name": "r²SCAN, with Bader's analysis of the density", "program": "our DFT code", "known_error": "In our tests on over 100 crystals, our DFT code's and VASP's mean charges of an element differed by 0.01 e in the median, and by about 0.3 e at most, in perchlorates, where our DFT code's match a calculation with all the electrons."}, "notes": ["A Bader charge is not an oxidation state: in a salt it's usually smaller, and in an alloy it also counts how the atoms share the space.", "Our own script averages the atoms' charges, and gives any maximum of the density on a bond between two like atoms of a non-metal or metalloid to those atoms.", "The remaining notes are on the crystal's structure and ground state.", "r²SCAN puts Cu's and Ag's filled d levels too high, so such a compound's gap is typically 0.6 to 1.1 eV too narrow, and can close."], "structure": {"cell": {"a": 5.308, "c": 10.49}, "sites": [["Cu", "2a", 0, 0, 0], ["Cu", "2c", 0, 0.5, 0.25], ["Ga", "2b", 0, 0, 0.5], ["Al", "2d", 0, 0.5, 0.75], ["S", "8g", 0.2465, 0.252, 0.626]], "relaxed_in": "r²SCAN", "starting_structure": "a calculated one from the Materials Project"}, "values": {"mean_charges_e": {"Cu": 0.53, "Ga": 1.31, "Al": 2.33, "S": -1.17}, "mean_basin_volumes_Å3": {"Cu": 13.8, "Ga": 12.3, "Al": 5.3, "S": 25.6}}, "ground_state": {"method": "r²SCAN", "program": "our DFT code", "energy_above_hull_meV_per_atom": 1, "magnetic_order": "none"}, "run_times": {"this_property": ["Our DFT code, r²SCAN single point with Bader charges (8 atoms, 245 k-points): 27 s on 4 vCPUs (Intel Xeon)."]}}